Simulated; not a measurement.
{"formula": "Li2PbNpO6", "space_group": "R3", "property": "refractive index and optical absorption", "method": {"name": "r²SCAN by independent particles, moved to HSE06's gap, without excitons, local fields, phonons or spin–orbit coupling", "program": "dft", "known_error": "We have no test on magnets, and in our tests on 54 other crystals with direct gaps over 1.2 eV, it missed the refractive index measured below the gap by 3% on average."}, "notes": ["Spin–orbit coupling, which is left out, splits a partly filled f shell, and may change the gap and this spectrum markedly.", "The onsets share the error of HSE06's gap. We have no test on such magnets, and in our tests on four magnetic dioxides of actinides HSE06 missed the measured gap by 0.3 eV on average.", "The remaining notes are on the crystal's structure and ground state.", "A partly filled 5f shell has several states in r²SCAN, and a calculation can end in one that is up to 0.1 eV per atom above the lowest, with another gap and another ranking of the magnetic orders.", "The ground state's moments on neptunium are the spins alone, without the orbital moments that spin–orbit coupling brings. The real moments on neptunium, and their order, may be quite different, or they may vanish.", "r²SCAN puts the filled 5f levels of neptunium too high and the empty ones too low, so the real gap may be much wider than r²SCAN's, as it was by 1.5 to 2 eV in our tests of three dioxides.", "r²SCAN can choose the wrong magnetic order, or give one to a crystal that really has none."], "caution": "Some of these results are doubtful; see the notes after them.", "values": {"refractive_index_at_long_wavelengths": 2.17, "electronic_permittivity": 4.69, "refractive_index_at_589_nm": 2.24, "refractive_index_at_589_nm_by_polarisation": {"across c": 2.24, "along c": 2.25}, "birefringence_at_long_wavelengths": 0.01, "birefringence_at_589_nm": 0.01, "abbe_number": 21, "onset_of_direct_absorption_at_1_per_μm_eV": 3.78, "onset_above_band_gap_eV": 1.14, "onset_of_direct_absorption_at_10_per_μm_eV": 4.28, "direct_absorption_at_589_nm_per_μm": 0, "efficiency_of_an_ideal_solar_cell_0.5_μm_thick_by_direct_absorption_percent": 0.4}, "structure": {"cell": {"a": 5.342, "c": 14.583}, "sites": [["Li", "3a", 0, 0, 0], ["Li", "3a", 0, 0, 0.4897], ["Pb", "3a", 0, 0, 0.2141], ["Np", "3a", 0, 0, 0.7111], ["O", "9b", 0.0249, 0.6859, 0.7858], ["O", "9b", 0.0303, 0.3578, 0.2911]], "relaxed_in": "r²SCAN", "starting_structure": "a calculated one from the Alexandria database"}, "ground_state": {"method": "r²SCAN", "program": "dft", "energy_above_hull_meV_per_atom": 45, "magnetic_order": "antiferromagnetic", "kind_of_order_is_decided_in_this_method": false}, "notes_on_the_results": {"notes": ["Every transition is moved up by 1.77 eV, which makes the least direct gap 2.96 eV, as in HSE06. The band gap in HSE06 is 2.64 eV, and without phonons nothing is absorbed between the two.", "The transition across r²SCAN's least direct gap is forbidden or nearly so: its Kane energy 2|p|²/m is under 0.01 eV. No transition at that point up to 3.0 eV higher has a mean Kane energy of 1 eV.", "Direct absorption that is under 1 per μm, but can still matter in a thick piece, begins at the least direct gap of 2.96 eV.", "Some polarisation reaches 1 per μm at 3.76 eV, and at 3.98 eV all of them do, a spread of 0.23 eV. By axis, it is first reached at 3.76 eV across c and 3.98 eV along c.", "Up to 10 eV, the mean ε₂, smoothed by 0.1 eV, has peaks of 4.9 at 5.4 eV and 7.0 at 6.9 eV.", "Sunlight (AM1.5G) offers 4.6 mA/cm² above the band gap of 2.64 eV, of which a film 500 nm thick on a mirror, with no reflection at its front, absorbs 0.2 by direct transitions. With only the radiative loss of a perfect absorber with that gap, a film's efficiency would be 0.4%. With so indirect a gap a real film also absorbs with a phonon's help, as silicon does, and could be far more efficient. That is as uncertain as the absorption near the edge.", "The shift exceeds the gap that it corrects, so the strength of the absorption near the edge is uncertain. Where that absorption is strong, the index is uncertain too, even at long wavelengths. In a magnet one shift for all transitions is crude, and those within an ion's own shell, which colour many such crystals, are missing. With Pb and Np, spin–orbit coupling could lower the edge by anything from almost nothing to about 1.2 eV, and no value from this spectrum is corrected for that. If p, d or f levels of Pb and Np form a band edge, spin–orbit coupling mixes them, which can brighten a weak or forbidden transition, though not one that parity forbids, and can shrink the spread between polarisations. r²SCAN misplaces the f levels of Np, so the transitions from or to them are unreliable.", "The remaining notes are on the crystal's structure and ground state.", "The magnetic order is undecided, since the lowest states are too close to rank with confidence.", "The gap depends on the order: in r²SCAN and on the same k-points, another state, with a net moment of 1.0 μB per formula unit, has a gap that is 0.18 eV narrower."]}, "run_times": {"this_property": ["HSE06 single point with band energies, 2 runs (20 atoms, 32 k-points, bands at 1 k-point, spin-polarised): 75 s to 2.9 min each on 16 vCPUs.", "PBEsol+U single point, 2 runs (20 atoms, 16 k-points, spin-polarised): 14 to 16 s each on 4 vCPUs (Intel Xeon).", "PBEsol+U search for the lowest filling of the orbitals (20 atoms, 16 k-points, spin-polarised, light settings): 10 s on 4 vCPUs (Intel Xeon).", "r²SCAN single point with independent-particle optics, 2 runs (20 atoms, 196 k-points, spin-polarised): 1.9 min (1 k-point for the optics, 50 empty bands) and 21 min (79 empty bands, k·p interpolation between the k-points) on 16 vCPUs (Intel Xeon).", "Together these used 7.1 vCPU-hours."]}}